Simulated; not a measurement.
{"formula": "Ca2AgTeO6", "space_group": "P1", "property": "relaxed structure and formation energy", "method": {"name": "r²SCAN", "program": "dft", "known_error": "On oxides and halides in our tests, it missed measured formation enthalpies by 0.07 eV per atom and volumes by 1% on average. Its competing phases and elements may have used any of our builds. Put on one zero, their energies agreed within 0.13 meV per atom in nine of ten, but about one magnetic run in fifty ended in another state."}, "notes": ["A learned potential took the relaxation's first steps, and DFT finished it. No distortion of lower symmetry was looked for, except any that an order of spins or orbitals brings, so the crystal may be unstable against one.", "The values with spin–orbit coupling rest on a further run, with no atom moved and the spins started along c. All the others leave it out.", "The hull is built from a list of measured and predicted phases of these elements, in the same method. Most of those were relaxed by a learned potential and then loosely by DFT, which in a few left the potential's cell as it was.", "In our tests the cohesive energies of 22 transition metals missed by 0.4 eV per atom on average, and a compound carries its elements' errors in proportion.", "A label such as Ca1 counts that element's sites, in the structure's order.", "The formation energy is relative to fcc Ag, fcc Ca, trigonal Te and O₂ molecules.", "Our list of phases has no other structure of this formula, so none was compared.", "Its gap is called direct or indirect in the zone of the magnetic cell, which is twice as large as the crystal's primitive cell and folds its bands.", "r²SCAN can choose the wrong magnetic order, or give one to a crystal that really has none."], "caution": "Some of these results are doubtful; see the notes after them.", "values": {"formation_energy_eV_per_atom": -1.866, "energy_above_hull_meV_per_atom": 69, "cohesive_energy_eV_per_atom": 4.5, "band_gap_eV": 0.75, "gap_is_direct": false, "least_direct_gap_eV": 0.84, "density_g_per_cm3": 5.16, "volume_Å3_per_atom": 13.26, "magnetic_order": "antiferromagnetic", "kind_of_order_is_decided_in_this_method": true, "net_moment_μB_per_formula_unit": 0.0, "formation_energy_with_spin_orbit_eV_per_atom": -1.859, "band_gap_with_spin_orbit_eV": 0.73, "dimensions_of_bonding": 3, "is_polar": true, "nearest_neighbours_Å": {"Te–O": 1.89, "Ag–O": 2.14, "Ca–O": 2.26}, "neighbours": {"Ag": "6 O at 2.14 to 2.72 Å [AgO₆ octahedron, uneven bonds, angles 81 to 105°]", "Ca1 and Ca2": "6 O at 2.26 to 2.67 Å [2 more O at 3.29 to 3.37 Å]", "Te": "6 O at 1.89 to 1.97 Å [TeO₆ octahedron, angles 83 to 97°]", "O1 and O4": "1 Te at 1.92 to 1.94 Å, 2 Ca at 2.26 to 2.45 Å and 1 Ag at 2.22 to 2.48 Å", "O2 and O3": "1 Te at 1.93 to 1.96 Å, 1 Ag at 2.14 to 2.22 Å and 2 Ca (1 at 2.32 to 2.34 and 1 at 2.61 to 2.67 Å)", "O5": "1 Te at 1.97 Å, 1 Ag at 2.14 Å and 2 Ca at 2.29 and 2.42 Å", "O6": "1 Te at 1.89 Å, 2 Ca at 2.31 and 2.48 Å and 1 Ag at 2.72 Å"}, "shortest_distances_of_other_pairs_Å": {"Ag–Ca": 3.21, "Ca–Ca": 3.81}, "lowest_mixture_of_other_formulas": [{"formula": "Ca5Te3O14", "space_group": "Cmce", "share_of_atoms": 0.55, "formation_energy_eV_per_atom": -2.271, "structure_is_from": "the Materials Project"}, {"formula": "Ca3TeO6", "space_group": "P2_1/c", "share_of_atoms": 0.25, "formation_energy_eV_per_atom": -2.618, "structure_is_from": "the Materials Project"}, {"formula": "AgO", "space_group": "P2_1/c", "share_of_atoms": 0.2, "formation_energy_eV_per_atom": -0.156, "structure_is_from": "the Materials Project"}], "energy_above_that_mixture_meV_per_atom": 69}, "structure": {"cell": {"a": 5.469, "b": 5.573, "c": 5.79, "alpha": 117.88, "beta": 117.79, "gamma": 89.97}, "sites": [["Ag", "1a", 0, 0, 0], ["Ca", "1a", 0.2735, 0.8126, 0.5301], ["Ca", "1a", 0.7654, 0.3271, 0.5347], ["Te", "1a", 0.4916, 0.476, 0.9763], ["O", "1a", 0.1783, 0.2457, 0.5563], ["O", "1a", 0.241, 0.6949, 0.0698], ["O", "1a", 0.3713, 0.2124, 0.0624], ["O", "1a", 0.6222, 0.6932, 0.8528], ["O", "1a", 0.696, 0.2072, 0.8323], ["O", "1a", 0.8042, 0.6727, 0.39]], "relaxed_in": "r²SCAN", "before_relaxation": {"source": "a calculated one from the Alexandria database", "space_group": "P1", "cell": {"a": 5.533, "b": 5.693, "c": 5.856, "alpha": 117.22, "beta": 118.04, "gamma": 90.08}, "sites": [["Ag", "1a", 0, 0, 0], ["Ca", "1a", 0.2726, 0.8181, 0.529], ["Ca", "1a", 0.77, 0.3397, 0.5418], ["Te", "1a", 0.4888, 0.4701, 0.9707], ["O", "1a", 0.1719, 0.239, 0.5529], ["O", "1a", 0.2334, 0.6813, 0.0618], ["O", "1a", 0.3763, 0.206, 0.0613], ["O", "1a", 0.6136, 0.6842, 0.8402], ["O", "1a", 0.6901, 0.2018, 0.8218], ["O", "1a", 0.806, 0.6625, 0.3817]]}}, "notes_on_the_results": {"notes": ["Through its 6 O, Ag shares a face with 1 Ca, edges with 3 Ca, and corners with 3 Ca and 6 Te. Through its 6 O, Ca1 shares a face with 1 Te, edges with 3 Ag, and corners with 6 Ca (Ca–O–Ca 106 to 125°) and 3 Te. Through its 6 O, Ca2 shares a face with 1 Ag, edges with 3 Te, and corners with 3 Ag and 6 Ca (Ca–O–Ca 106 to 125°). Through its 6 O, Te shares a face with 1 Ca, edges with 3 Ca, and corners with 6 Ag and 3 Ca.", "Without a U, the gap in r²SCAN of a compound with moments on an open d shell can be several times too narrow."]}, "run_times": {"relaxation_and_ground_state": ["The learned potential PET-MAD, first guess at the structure, which DFT may not use (10 atoms): 9 s on 4 vCPUs (Intel Xeon).", "r²SCAN single point, 2 runs (10 atoms): 18 s (150 k-points, light settings) and 24 s (4×4×4 k-mesh, spin-polarised) on 4 vCPUs (AMD EPYC).", "r²SCAN single point, 17 runs (spin-polarised): from 12 s (10 atoms, 180 k-points, light settings) to 38 s (20 atoms, 168 k-points) on 16 vCPUs (AMD EPYC), summing to 5.1 min.", "r²SCAN relaxation (10 atoms, 150 k-points, spin-polarised, 7 steps): 26 s on 16 vCPUs (AMD EPYC).", "r²SCAN single point with band energies, 3 runs (20 atoms, spin-polarised): from 14 s (60 k-points, bands at 14 k-points) to 1.9 min (168 k-points, bands at 276 k-points) on 16 vCPUs (AMD EPYC), summing to 3.0 min.", "r²SCAN+SOC single point with band energies (20 atoms, 60 k-points, bands at 14 k-points): 51 s on 16 vCPUs (AMD EPYC).", "Together these used 2.6 vCPU-hours."]}}